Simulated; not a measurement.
{"series": "Wet etching by H₃PO₄, with 3 further water molecules: Si(SiH₃)–SiH₃, with H or F on the centre", "what_changes": "the number of F groups on the centre", "about": "These values are gathered from the members' own records, and the series may have further members that aren't given here. A pair of members is compared in the methods that have both. The methods disagree on it if two put it in opposite orders, each by more than any stated margin, and it's otherwise too close to tell if one is within that margin. Signs are counted likewise. A percentage is null where the mean size is within the margin. Agreement between methods doesn't show that they're right.", "quantities": [{"quantity": "the free-energy barrier at 25 °C, in kJ/mol, as the largest rise from the separate reactants, their complex or an intermediate", "methods_and_checks": ["Each cluster is a free molecule, whose name gives the bond that breaks after a dash, or as atoms 1 and 2 of its SMILES, and one step's rate isn't a film's etch rate. The functionals' values are def2-TZVPD single points by PySCF 2.15.1, in SMD water unless another continuum is named, on B3LYP-D4's structures, which a learned potential proposed, and with B3LYP-D4's vibrations. Any CCSD(T) is Psi4 1.11's DLPNO, with MP2's correction to the basis limit and ωB97M-V's solvation. The separate reactants are the cluster alone, and the etchant with its waters, each at 1 mol/L but for water, which is pure. Every method's barrier is along the path whose top is the lowest found by ωB97M-V, though it may start from a minimum beside that path, and every method's highest free energy is on that same path, which needn't be the lowest by the other methods. These calculations missed their check against measurements. ωB97M-V's barriers are 13 kJ/mol (17%) off on average for molecules in water, and order 49 of 53 clearly different pairs rightly, but its differences are about as far off as the measured ones are large. Against films' etch rates it's 27 kJ/mol (30%) off for Si, Ge and their compounds, and 44 (54%) too low for metals' oxides. It orders only 24 of 35 clear pairs of films rightly, and wrongly makes nitride faster than silica in dilute HF, and Ge slower than Si in H₂O₂."], "members": [{"member": "SiH₂(SiH₃)–SiH₃", "note": "Direct.", "ωB97M-V": 133.5, "PBE0-D3(BJ)": 132.5, "r²SCAN-D4": 130.1, "LC-ωPBE-D3(BJ)": 142.8, "ωB97M-V in C-PCM": 138.4}, {"member": "Si(SiH₃)F₂–SiH₃", "note": "Associative. Its record lists a doubt.", "ωB97M-V": 96.8, "PBE0-D3(BJ)": 87.8, "r²SCAN-D4": 84.1, "LC-ωPBE-D3(BJ)": 103.0, "ωB97M-V in C-PCM": 103.1}], "agreement": {"margin": 4.0, "all methods": {"on_each_member's_sign": {"agree": 2, "disagree": 0}, "on_each_pair's_order": {"agree": 1, "disagree": 0}}, "PBE0-D3(BJ) against ωB97M-V": {"on_each_member's_sign": {"agree": 2, "disagree": 0}, "on_each_pair's_order": {"agree": 1, "disagree": 0}, "mean_difference": -5.0, "mean_absolute_difference_as_percent_of_the_mean_size": 4.3, "mean_absolute_difference_in_changes_between_members_as_percent_of_their_mean_size": 21.8}, "r²SCAN-D4 against ωB97M-V": {"on_each_member's_sign": {"agree": 2, "disagree": 0}, "on_each_pair's_order": {"agree": 1, "disagree": 0}, "mean_difference": -8.05, "mean_absolute_difference_as_percent_of_the_mean_size": 7.0, "mean_absolute_difference_in_changes_between_members_as_percent_of_their_mean_size": 25.3}, "LC-ωPBE-D3(BJ) against ωB97M-V": {"on_each_member's_sign": {"agree": 2, "disagree": 0}, "on_each_pair's_order": {"agree": 1, "disagree": 0}, "mean_difference": 7.75, "mean_absolute_difference_as_percent_of_the_mean_size": 6.7, "mean_absolute_difference_in_changes_between_members_as_percent_of_their_mean_size": 8.4}, "ωB97M-V in C-PCM against ωB97M-V": {"on_each_member's_sign": {"agree": 2, "disagree": 0}, "on_each_pair's_order": {"agree": 1, "disagree": 0}, "mean_difference": 5.6, "mean_absolute_difference_as_percent_of_the_mean_size": 4.9, "mean_absolute_difference_in_changes_between_members_as_percent_of_their_mean_size": 3.8}}}, {"quantity": "the path's highest free energy above the separate reactants at 25 °C, in kJ/mol", "methods_and_checks": ["Each cluster is a free molecule, whose name gives the bond that breaks after a dash, or as atoms 1 and 2 of its SMILES, and one step's rate isn't a film's etch rate. The functionals' values are def2-TZVPD single points by PySCF 2.15.1, in SMD water unless another continuum is named, on B3LYP-D4's structures, which a learned potential proposed, and with B3LYP-D4's vibrations. Any CCSD(T) is Psi4 1.11's DLPNO, with MP2's correction to the basis limit and ωB97M-V's solvation. The separate reactants are the cluster alone, and the etchant with its waters, each at 1 mol/L but for water, which is pure. Every method's barrier is along the path whose top is the lowest found by ωB97M-V, though it may start from a minimum beside that path, and every method's highest free energy is on that same path, which needn't be the lowest by the other methods. These calculations missed their check against measurements. ωB97M-V's barriers are 13 kJ/mol (17%) off on average for molecules in water, and order 49 of 53 clearly different pairs rightly, but its differences are about as far off as the measured ones are large. Against films' etch rates it's 27 kJ/mol (30%) off for Si, Ge and their compounds, and 44 (54%) too low for metals' oxides. It orders only 24 of 35 clear pairs of films rightly, and wrongly makes nitride faster than silica in dilute HF, and Ge slower than Si in H₂O₂."], "members": [{"member": "SiH₂(SiH₃)–SiH₃", "ωB97M-V": 133.5, "PBE0-D3(BJ)": 132.5, "r²SCAN-D4": 130.1, "LC-ωPBE-D3(BJ)": 142.8, "ωB97M-V in C-PCM": 138.4}, {"member": "Si(SiH₃)F₂–SiH₃", "ωB97M-V": 96.8, "PBE0-D3(BJ)": 87.8, "r²SCAN-D4": 84.1, "LC-ωPBE-D3(BJ)": 103.0, "ωB97M-V in C-PCM": 103.1}], "agreement": {"margin": 4.0, "all methods": {"on_each_member's_sign": {"agree": 2, "disagree": 0}, "on_each_pair's_order": {"agree": 1, "disagree": 0}}, "PBE0-D3(BJ) against ωB97M-V": {"on_each_member's_sign": {"agree": 2, "disagree": 0}, "on_each_pair's_order": {"agree": 1, "disagree": 0}, "mean_difference": -5.0, "mean_absolute_difference_as_percent_of_the_mean_size": 4.3, "mean_absolute_difference_in_changes_between_members_as_percent_of_their_mean_size": 21.8}, "r²SCAN-D4 against ωB97M-V": {"on_each_member's_sign": {"agree": 2, "disagree": 0}, "on_each_pair's_order": {"agree": 1, "disagree": 0}, "mean_difference": -8.05, "mean_absolute_difference_as_percent_of_the_mean_size": 7.0, "mean_absolute_difference_in_changes_between_members_as_percent_of_their_mean_size": 25.3}, "LC-ωPBE-D3(BJ) against ωB97M-V": {"on_each_member's_sign": {"agree": 2, "disagree": 0}, "on_each_pair's_order": {"agree": 1, "disagree": 0}, "mean_difference": 7.75, "mean_absolute_difference_as_percent_of_the_mean_size": 6.7, "mean_absolute_difference_in_changes_between_members_as_percent_of_their_mean_size": 8.4}, "ωB97M-V in C-PCM against ωB97M-V": {"on_each_member's_sign": {"agree": 2, "disagree": 0}, "on_each_pair's_order": {"agree": 1, "disagree": 0}, "mean_difference": 5.6, "mean_absolute_difference_as_percent_of_the_mean_size": 4.9, "mean_absolute_difference_in_changes_between_members_as_percent_of_their_mean_size": 3.8}}}, {"quantity": "the free energy of the whole reaction with the neutral reagent, between separate molecules with no explicit water at 25 °C, in kJ/mol", "methods_and_checks": ["Each cluster is a free molecule, whose name gives the bond that breaks after a dash, or as atoms 1 and 2 of its SMILES, and one step's rate isn't a film's etch rate. The functionals' values are def2-TZVPD single points by PySCF 2.15.1, in SMD water unless another continuum is named, on B3LYP-D4's structures, which a learned potential proposed, and with B3LYP-D4's vibrations. Any CCSD(T) is Psi4 1.11's DLPNO, with MP2's correction to the basis limit and ωB97M-V's solvation. The separate reactants are the cluster alone, and the etchant with its waters, each at 1 mol/L but for water, which is pure.", "Against eight measured equilibria, ωB97M-V's net reactions are 28 kJ/mol (109%) too favourable for the four in which HF replaces a borate's OH, and 6 (47%) off on average for the rest."], "members": [{"member": "SiH₂(SiH₃)–SiH₃", "ωB97M-V": -70.4, "PBE0-D3(BJ)": -49.0, "r²SCAN-D4": -59.4, "LC-ωPBE-D3(BJ)": -59.5, "CCSD(T)": -65.7, "ωB97M-V in C-PCM": -72.8}, {"member": "Si(SiH₃)F₂–SiH₃", "ωB97M-V": -117.2, "PBE0-D3(BJ)": -96.9, "r²SCAN-D4": -109.8, "LC-ωPBE-D3(BJ)": -105.8, "CCSD(T)": -115.2, "ωB97M-V in C-PCM": -120.0}], "agreement": {"margin": 4.0, "all methods": {"on_each_member's_sign": {"agree": 2, "disagree": 0}, "on_each_pair's_order": {"agree": 1, "disagree": 0}}, "PBE0-D3(BJ) against ωB97M-V": {"on_each_member's_sign": {"agree": 2, "disagree": 0}, "on_each_pair's_order": {"agree": 1, "disagree": 0}, "mean_difference": 20.9, "mean_absolute_difference_as_percent_of_the_mean_size": 22.2, "mean_absolute_difference_in_changes_between_members_as_percent_of_their_mean_size": 2.4}, "r²SCAN-D4 against ωB97M-V": {"on_each_member's_sign": {"agree": 2, "disagree": 0}, "on_each_pair's_order": {"agree": 1, "disagree": 0}, "mean_difference": 9.2, "mean_absolute_difference_as_percent_of_the_mean_size": 9.8, "mean_absolute_difference_in_changes_between_members_as_percent_of_their_mean_size": 7.7}, "LC-ωPBE-D3(BJ) against ωB97M-V": {"on_each_member's_sign": {"agree": 2, "disagree": 0}, "on_each_pair's_order": {"agree": 1, "disagree": 0}, "mean_difference": 11.2, "mean_absolute_difference_as_percent_of_the_mean_size": 11.9, "mean_absolute_difference_in_changes_between_members_as_percent_of_their_mean_size": 1.1}, "CCSD(T) against ωB97M-V": {"on_each_member's_sign": {"agree": 2, "disagree": 0}, "on_each_pair's_order": {"agree": 1, "disagree": 0}, "mean_difference": 3.35, "mean_absolute_difference_as_percent_of_the_mean_size": 3.6, "mean_absolute_difference_in_changes_between_members_as_percent_of_their_mean_size": 5.8}, "ωB97M-V in C-PCM against ωB97M-V": {"on_each_member's_sign": {"agree": 2, "disagree": 0}, "on_each_pair's_order": {"agree": 1, "disagree": 0}, "mean_difference": -2.6, "mean_absolute_difference_as_percent_of_the_mean_size": 2.8, "mean_absolute_difference_in_changes_between_members_as_percent_of_their_mean_size": 0.9}}}]}